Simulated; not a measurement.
{"material": "amorphous SiO₂/largely crystalline HfO₂ with an oxide layer of 75% Y and 25% P", "family": "dipole layers between amorphous silica and largely crystalline hafnia", "design": {"dopant": "P", "codopant": "Y", "share": 75}, "added_cations_1e14_per_cm2": {"P": 1.81, "Y": 5.44}, "method": "Learned potentials made this structure. NEP89 quenched the two films, and PET-MAD relaxed them, and then, with every mass set to 25 u, melted the middle of the stack at 5000 K, held it at 3200 K for 4.5 ps, cooled it to 1400 K in 9 ps and then to 100 K, and relaxed it. r²SCAN at 500 eV (PAW, Γ point, dipole correction) then relaxed it for up to 12 steps, towards 0.12 eV/Å. Atoms tagged 0 stayed where the potentials put them, and those tagged 2 moved as one body. The undoped stacks' and crystalline oxides' values were calculated beforehand in the DFT code, with the same PAW files. A threshold shift is the vacuum step of a blank, which is the same stack with a layer of HfO₂, less this stack's. In trials with P alone, no chain of bonds joined the silica to the hafnia in 3 of 16 cells. The shift of such a cell is that of two separate faces with the oxide between them, and not of a bonded gate stack.", "check_against_measurements": "This method missed its check: for six elements, differences between mean shifts were 0.32 V off, where 0.25 was allowed and predicting no change gives 0.44. That supports a large change's direction, and not its size. The other quantities are unchecked. No measured shift was compared for P. Measured with Y alone, in other stacks: −0.14 V for 0.1 nm of its oxide, and −0.22 V for 0.7 nm (Zheng et al., IEEE Transactions on Electron Devices, 2022).", "limits": "There is no silicon channel, gate metal or fixed charge, and the layer was put at the interface by hand. The potentials have no explicit long-range electrostatics. PET-MAD's energies favour large dipoles more than r²SCAN's do, so it probably exaggerates differences between layers. The slab's free faces can set its gap. The melt's height is fixed by an assumed volume for each oxide, which the added thickness mostly repeats.", "note": "This is one small glass. Its step scatters from glass to glass by 0.6 to 1.2 V, depending on the layer, so only the mean of many is a prediction. A state's shares are as the DFT code divides it among the atoms, and another division would give other shares.", "zero_of_the_shifts": "The blank only adds HfO₂ to HfO₂, which should shift nothing, yet its vacuum step lies 0.26 ± 0.05 V from that of the stack with no layer, for an unknown cause. So the zero of these shifts is unsure by about that much, and those from the blank were mostly more negative than the measured ones.", "threshold_shift_of_all_cells_V": {"mean": -0.339, "standard_error": 0.076, "cells": 128, "mean_from_the_stack_with_no_layer": -0.074}, "r2SCAN": {"vacuum_step_hafnia_less_silica_eV": -1.452, "slab_gap_eV": 3.774, "highest_filled_state_shares": {"O": 0.95, "Si": 0.01, "Hf": 0.01, "Y": 0.02, "P": 0.0}, "lowest_empty_state_shares": {"O": 0.4, "Si": 0.0, "Hf": 0.6, "Y": 0.0, "P": 0.0}, "threshold_shift_V": -0.243, "largest_force_left_eV_per_angstrom": 0.275, "dopants": {"P": {"effective_coordination_number": 3.95, "oxygen_bond_angstrom": 1.532, "share_of_its_oxygens_on_Si": 0.38, "share_of_its_oxygens_on_Hf": 0.12}, "Y": {"effective_coordination_number": 5.3, "oxygen_bond_angstrom": 2.246, "share_of_its_oxygens_on_Si": 0.29, "share_of_its_oxygens_on_Hf": 0.58}}, "Si_O_Si_bridges": 40, "oxygens_on_one_Si": 16, "O_O_bonds": 0}, "structure_from_the_learned_potentials": {"cell_angstrom": [10.5, 10.5, 29.0], "elements": "O O O O O Si Si O O O O O O O Si O O Si O O O Si Si Si Si O O Si O O O Si O Si O O O O O O O Si O O O Si O Si O O Si Si O O Si O Si O O Si Si O O O Si O Si O O Si O Si O O O O Hf Hf O Hf Hf O O O O O O O O Hf O O Hf Hf O Hf O Hf Hf O O O Hf O Hf Hf O Hf O Hf O O O O Hf O Hf Hf O Hf O Hf O Hf O O O O O O O O O O O O O O O Hf Hf Hf O O O O O O Y P O O Y O O O O Y Y O Y Y P O O O", "tags": "0001000011000001111000010111010011111001001001101011111011010011100111102112122122111112222121222111112112221121221212221112111222121122212121121111111111111111111111", "positions_angstrom": [[8.595, 2.858, 5.007], [7.49, 2.323, 7.317], [4.572, 2.184, 7.601], [5.299, 6.138, 11.294], [8.938, 7.068, 8.258], [7.246, 3.088, 5.908], [4.482, 1.883, 6.012], [7.182, 4.684, 6.19], [6.674, 2.013, 12.447], [4.528, 8.163, 9.847], [0.291, 10.341, 7.671], [3.583, 8.041, 5.555], [9.866, 8.601, 5.965], [5.073, 6.066, 6.119], [10.054, 2.414, 5.609], [10.283, 4.478, 11.532], [2.813, 5.768, 12.235], [4.334, 1.774, 9.158], [2.964, 2.279, 9.925], [5.875, 2.416, 5.328], [7.478, 7.368, 6.157], [3.532, 6.531, 6.159], [8.811, 2.454, 8.239], [6.432, 6.0, 19.0], [6.568, 6.095, 6.694], [9.12, 3.687, 9.226], [4.342, 0.181, 9.422], [2.583, 1.797, 11.484], [2.935, 6.519, 7.68], [3.427, 5.011, 9.751], [10.207, 0.818, 5.271], [3.209, 9.513, 6.142], [2.121, 2.839, 12.567], [0.927, 9.697, 10.941], [1.407, 0.683, 11.311], [4.107, 1.294, 12.012], [8.917, 1.12, 9.135], [2.65, 5.409, 5.345], [6.499, 6.269, 8.315], [5.597, 2.326, 10.044], [4.184, 0.282, 5.767], [2.167, 3.931, 5.886], [0.802, 5.436, 9.286], [8.343, 9.506, 7.784], [10.048, 2.59, 7.219], [7.724, 6.758, 9.332], [4.692, 3.854, 11.958], [9.527, 10.202, 8.681], [8.617, 5.835, 10.295], [0.786, 3.398, 5.183], [3.961, 5.184, 11.283], [3.271, 8.466, 16.603], [10.089, 9.525, 10.037], [2.19, 9.045, 10.174], [9.864, 5.172, 12.934], [2.064, 4.099, 7.521], [3.536, 9.296, 9.297], [5.171, 2.633, 20.315], [1.741, 9.798, 5.547], [9.917, 4.872, 10.002], [8.673, 8.107, 6.989], [3.147, 9.31, 7.745], [9.939, 6.819, 12.75], [4.193, 8.635, 18.0], [5.549, 7.73, 11.03], [3.262, 2.797, 5.482], [2.335, 5.307, 8.591], [7.041, 7.844, 10.35], [5.261, 8.406, 12.488], [5.283, 2.368, 11.64], [8.426, 2.376, 14.326], [0.245, 10.005, 6.081], [4.019, 2.7, 23.926], [2.317, 1.056, 18.144], [9.836, 5.97, 16.189], [1.577, 2.699, 23.987], [9.136, 1.084, 19.872], [2.726, 4.449, 23.561], [9.226, 7.948, 21.972], [1.171, 9.927, 18.485], [0.138, 6.198, 22.463], [9.267, 9.704, 23.923], [5.404, 6.348, 20.258], [9.632, 7.929, 17.848], [9.501, 8.776, 14.355], [7.567, 8.752, 19.74], [0.243, 4.389, 18.353], [9.266, 2.703, 23.925], [6.825, 2.701, 23.98], [2.725, 0.949, 23.56], [6.506, 0.951, 22.162], [7.474, 5.222, 16.161], [7.972, 4.45, 23.554], [1.281, 2.77, 17.628], [1.577, 9.697, 23.986], [0.14, 2.7, 22.457], [9.229, 0.957, 21.969], [9.144, 4.159, 15.541], [3.737, 1.098, 19.682], [10.166, 0.814, 18.132], [5.138, 0.95, 18.229], [7.122, 7.336, 14.726], [2.726, 7.948, 23.563], [7.566, 0.648, 18.652], [4.002, 4.494, 19.859], [5.388, 6.201, 22.453], [6.502, 4.451, 22.163], [7.973, 7.95, 23.555], [7.265, 9.343, 16.597], [6.491, 2.497, 18.489], [3.978, 0.951, 21.975], [2.96, 6.075, 19.399], [6.826, 6.201, 23.978], [4.019, 9.703, 23.932], [9.302, 7.9, 19.805], [3.977, 7.955, 21.976], [3.405, 8.088, 19.868], [7.975, 0.951, 23.552], [1.254, 0.95, 22.171], [0.141, 9.698, 22.456], [10.368, 6.19, 20.377], [9.461, 4.406, 19.875], [2.517, 9.971, 20.072], [5.388, 2.7, 22.454], [4.199, 8.859, 15.302], [10.45, 2.606, 20.349], [8.008, 2.908, 19.757], [1.252, 4.451, 22.175], [1.579, 6.198, 23.993], [4.021, 6.201, 23.929], [10.205, 9.744, 20.243], [6.827, 9.702, 23.98], [5.709, 4.557, 18.555], [6.51, 7.172, 17.877], [9.223, 4.457, 21.97], [3.975, 4.455, 21.973], [9.267, 6.2, 23.934], [2.288, 3.749, 16.351], [1.254, 7.945, 22.174], [6.256, 9.46, 18.463], [5.388, 9.702, 22.457], [8.144, 7.164, 16.447], [5.968, 3.145, 14.516], [6.504, 7.952, 22.164], [0.584, 8.969, 12.345], [6.727, 0.746, 14.65], [1.923, 9.359, 16.725], [1.515, 8.006, 19.056], [6.315, 5.339, 14.299], [0.017, 8.062, 13.517], [8.406, 4.862, 13.576], [0.299, 4.584, 14.123], [2.495, 4.157, 14.187], [10.248, 2.597, 16.259], [2.777, 3.074, 19.361], [7.986, 5.82, 19.456], [1.26, 7.603, 14.245], [8.632, 0.914, 16.382], [6.186, 9.181, 14.501], [2.804, 6.944, 16.398], [3.346, 7.36, 13.752], [1.084, 6.379, 17.602], [6.948, 2.12, 14.014], [5.041, 9.651, 20.243], [4.212, 5.592, 14.436], [7.61, 2.691, 16.892]]}, "structure_after_r2SCAN": {"cell_angstrom": [10.5, 10.5, 29.0], "elements": "O O O O O Si Si O O O O O O O Si O O Si O O O Si Si Si Si O O Si O O O Si O Si O O O O O O O Si O O O Si O Si O O Si Si O O Si O Si O O Si Si O O O Si O Si O O Si O Si O O O O Hf Hf O Hf Hf O O O O O O O O Hf O O Hf Hf O Hf O Hf Hf O O O Hf O Hf Hf O Hf O Hf O O O O Hf O Hf Hf O Hf O Hf O Hf O O O O O O O O O O O O O O O Hf Hf Hf O O O O O O Y P O O Y O O O O Y Y O Y Y P O O O", "tags": "0001000011000001111000010111010011111001001001101011111011010011100111102112122122111112222121222111112112221121221212221112111222121122212121121111111111111111111111", "positions_angstrom": [[8.595, 2.858, 5.007], [7.49, 2.323, 7.317], [4.572, 2.184, 7.601], [5.379, 6.164, 11.145], [8.938, 7.068, 8.258], [7.246, 3.088, 5.908], [4.482, 1.883, 6.012], [7.182, 4.684, 6.19], [6.837, 1.978, 12.284], [4.587, 8.149, 9.712], [0.291, 10.341, 7.671], [3.583, 8.041, 5.555], [9.866, 8.601, 5.965], [5.073, 6.066, 6.119], [10.054, 2.414, 5.609], [10.366, 4.473, 11.498], [3.002, 5.722, 12.264], [4.386, 1.764, 9.142], [3.06, 2.34, 9.908], [5.875, 2.416, 5.328], [7.478, 7.368, 6.157], [3.532, 6.531, 6.159], [8.811, 2.454, 8.239], [6.872, 6.279, 18.577], [6.568, 6.095, 6.694], [9.121, 3.689, 9.223], [4.343, 0.177, 9.424], [2.705, 1.829, 11.456], [2.935, 6.519, 7.68], [3.438, 5.017, 9.734], [10.207, 0.818, 5.271], [3.209, 9.513, 6.142], [2.276, 2.837, 12.574], [0.986, 9.768, 10.89], [1.519, 0.743, 11.2], [4.237, 1.298, 11.953], [8.92, 1.12, 9.134], [2.65, 5.409, 5.345], [6.499, 6.269, 8.315], [5.706, 2.281, 9.951], [4.184, 0.282, 5.767], [2.167, 3.931, 5.886], [0.801, 5.461, 9.255], [8.343, 9.506, 7.784], [10.048, 2.59, 7.219], [7.75, 6.726, 9.314], [4.827, 3.837, 11.837], [9.527, 10.202, 8.681], [8.637, 5.821, 10.298], [0.786, 3.398, 5.183], [4.083, 5.171, 11.219], [3.718, 8.765, 16.219], [10.145, 9.537, 10.004], [2.245, 9.009, 10.214], [10.183, 5.223, 12.912], [2.064, 4.099, 7.521], [3.556, 9.288, 9.284], [5.656, 2.844, 19.835], [1.741, 9.798, 5.547], [9.94, 4.863, 9.99], [8.673, 8.107, 6.989], [3.147, 9.31, 7.745], [10.3, 6.865, 12.634], [4.677, 8.916, 17.572], [5.626, 7.747, 10.878], [3.262, 2.797, 5.482], [2.335, 5.307, 8.591], [7.128, 7.888, 10.26], [5.42, 8.484, 12.295], [5.419, 2.357, 11.547], [8.798, 2.382, 13.921], [0.245, 10.005, 6.081], [4.518, 2.881, 23.458], [2.723, 1.263, 17.779], [10.454, 6.358, 15.859], [2.076, 2.88, 23.518], [9.468, 1.113, 19.414], [3.226, 4.63, 23.093], [9.726, 8.129, 21.504], [1.618, 10.067, 18.092], [0.637, 6.379, 21.994], [9.766, 9.885, 23.454], [5.808, 6.562, 19.823], [10.125, 8.348, 17.53], [9.83, 8.653, 14.406], [8.237, 9.522, 19.406], [0.197, 4.529, 17.701], [9.766, 2.884, 23.457], [7.324, 2.882, 23.511], [3.225, 1.129, 23.092], [7.006, 1.132, 21.693], [8.095, 5.662, 16.27], [8.472, 4.631, 23.085], [1.552, 2.9, 17.473], [2.076, 9.878, 23.517], [0.639, 2.881, 21.988], [9.728, 1.138, 21.5], [9.739, 4.461, 15.642], [4.179, 1.29, 19.261], [10.588, 0.961, 17.762], [5.57, 1.205, 17.79], [7.38, 7.5, 14.492], [3.225, 8.128, 23.094], [8.004, 0.994, 17.986], [4.459, 4.653, 19.419], [5.887, 6.382, 21.984], [7.001, 4.632, 21.694], [8.472, 8.131, 23.086], [7.822, 9.566, 16.206], [6.946, 2.764, 18.019], [4.478, 1.132, 21.506], [3.411, 6.208, 18.979], [7.325, 6.382, 23.51], [4.518, 9.884, 23.464], [9.667, 8.101, 19.403], [4.477, 8.136, 21.507], [3.939, 8.269, 19.412], [8.475, 1.132, 23.084], [1.754, 1.131, 21.702], [0.641, 9.879, 21.987], [10.834, 6.337, 19.859], [9.765, 4.579, 19.448], [3.029, 10.124, 19.646], [5.888, 2.881, 21.985], [4.627, 9.117, 14.914], [10.866, 2.771, 19.79], [8.374, 3.048, 19.397], [1.752, 4.632, 21.707], [2.078, 6.379, 23.525], [4.521, 6.382, 23.461], [10.778, 9.886, 19.854], [7.326, 9.882, 23.512], [6.172, 4.838, 18.079], [7.031, 7.61, 17.674], [9.723, 4.638, 21.502], [4.474, 4.636, 21.504], [9.766, 6.381, 23.466], [2.533, 4.241, 16.427], [1.754, 8.126, 21.705], [6.756, 9.779, 18.025], [5.887, 9.882, 21.988], [8.786, 7.603, 16.028], [6.367, 3.272, 14.323], [7.003, 8.133, 21.695], [0.461, 9.222, 12.32], [7.034, 0.907, 14.573], [2.378, 9.649, 16.298], [2.109, 8.167, 18.541], [6.732, 5.44, 14.547], [0.338, 8.11, 13.404], [8.793, 5.022, 13.719], [0.73, 4.711, 14.02], [2.86, 4.178, 14.122], [10.836, 2.664, 15.869], [3.177, 3.23, 19.12], [8.369, 6.127, 19.218], [1.713, 7.84, 13.919], [9.114, 1.141, 15.944], [6.562, 9.354, 14.083], [3.307, 7.217, 16.01], [3.787, 7.35, 13.644], [1.709, 6.405, 17.264], [7.297, 2.208, 13.796], [5.56, 9.83, 19.804], [4.616, 5.549, 14.34], [8.213, 3.083, 16.512]]}, "run_times": ["melt and quench of 2 cells with the learned potential PET-MAD, 64 runs (166 atoms): 2,109 to 5,119 s each on 4 vCPUs (AMD EPYC, Intel Xeon).", "r²SCAN relaxation, 128 runs (166 atoms): 110 to 1,414 s each on 16 vCPUs (AMD EPYC, Intel Xeon).", "HSE06 single point, 4 runs (166 atoms): 738 to 1,141 s each on 16 vCPUs (Intel Xeon)."]}